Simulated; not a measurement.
{"formula": "Gd3Ru4Si12", "space_group": "Cmce", "property": "Mössbauer parameters", "of": {"nucleus": "155Gd"}, "method": {"name": "r²SCAN", "program": "dft", "known_error": "In our tests its isomer shifts missed 17 measured ones by 0.02 mm/s on average, of a range of 0.7."}, "notes": ["The parameters are for atoms at rest. Velocities are for the γ ray of 86.5 keV. The coupling is eQVzz, for the ground level's tabulated quadrupole moment Q of +1270 mb (Stone, IAEA, INDC(NDS)-0833, 2021). A site's number counts its element's sites in the structure's order.", "The isomer shift is against a source in SmPd₃, from the density at the nucleus by a straight line that is fitted to the measured shifts of 17 sites. Thirteen of those sites are in closely related silicides, and none is in an oxide. In our tests on three metals, Vzz was 0.4 to 1.6 times the measured one.", "Spin–orbit coupling is left out, which can move the gradients at and beside Gd. In our tests it moved some heavy elements' by next to nothing, and Bi's in Bi₂Se₃ by over half.", "The gradients are those of the magnetic state, whose order, uneven filling of the orbitals or slight distortion can give a site a gradient or an asymmetry that the structure's symmetry forbids.", "The remaining notes are on the crystal's structure and ground state.", "r²SCAN can choose the wrong magnetic order in a metal."], "caution": "The crystal's structure or ground state is in some doubt; see the notes after the results.", "structure": {"cell": {"a": 18.483, "b": 8.14, "c": 8.142}, "sites": [["Gd", "4a", 0, 0, 0], ["Gd", "8e", 0.25, 0.2467, 0.25], ["Ru", "8d", 0.1685, 0, 0], ["Ru", "8f", 0, 0.1266, 0.6267], ["Si", "8d", 0.2944, 0, 0], ["Si", "8f", 0, 0.1658, 0.3343], ["Si", "16g", 0.1171, 0.0044, 0.7268], ["Si", "16g", 0.1171, 0.2269, 0.5052]], "relaxed_in": "r²SCAN", "starting_structure": "a calculated one from the Open Quantum Materials Database"}, "values": {"sites": {"Gd1": {"isomer_shift_mm_per_s": 0.52, "quadrupole_coupling_mm_per_s": -2.86, "Vzz_1e21_V_per_m2": -6.5, "asymmetry": 0.02, "Vzz_axis": "along a (towards a neighbouring Ru)"}, "Gd2": {"isomer_shift_mm_per_s": 0.53, "quadrupole_coupling_mm_per_s": 3.71, "Vzz_1e21_V_per_m2": 8.42, "asymmetry": 0.09, "Vzz_axis": "at 65° to its shortest bond (to Si)"}}, "mean_isomer_shift_mm_per_s": 0.53}, "ground_state": {"method": "r²SCAN", "program": "dft", "energy_above_hull_meV_per_atom": 10, "magnetic_order": "antiferromagnetic", "kind_of_order_is_decided_in_this_method": false}, "notes_on_the_results": {"notes": ["No hyperfine field is given, since in our tests at Eu and Gd its contact part was 3 to 8 times the whole measured field.", "The remaining notes are on the crystal's structure and ground state.", "The magnetic order is undecided, since the lowest states are too close to rank with confidence."]}, "run_times": {"this_property": ["r²SCAN single point with electric field gradients, 2 runs (76 atoms, spin-polarised): 11 min (48 k-points) and 23 min (100 k-points) on 16 vCPUs (AMD EPYC)."]}}